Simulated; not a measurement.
{"material": "amorphous Ge₂₅Se₆₀Te₁₅", "nominal_atomic_percent": {"Ge": 25.0, "Se": 60.0, "Te": 15.0}, "how_its_cells_were_made": "A learned potential (a NEP) cooled 6 melts of about 100 atoms (starting temperature 1200 K) at 0.7 K/ps, under 0.3 GPa, and another, PET-MAD, annealed them. VASP, in r²SCAN+rVV10 without spin, then relaxed each glass's atoms and volume at 0 K. The melts were cooled under a load, which was chosen to bring six trial glasses near their measured densities. So fast a quench leaves more disorder than a real glass has, and the composition may really crystallise or unmix.", "cell": "Number 2 of 6. One cell's values scatter about the glass's.", "atoms_in_the_cell": {"Ge": 25, "Se": 60, "Te": 15}, "structure": {"method": "A learned potential's quench, last relaxed in r²SCAN+rVV10 by our DFT code.", "cubic_cell_side_angstrom": 14.655, "positions_angstrom": {"Ge": [[9.11, 7.41, 8.16], [12.38, 6.72, 6.51], [4.15, 14.5, 11.18], [8.78, 10.56, 9.79], [11.61, 0.79, 2.55], [1.75, 0.94, 6.58], [13.64, 10.09, 7.06], [0.61, 5.25, 5.38], [4.58, 3.13, 12.75], [1.91, 8.58, 13.94], [1.34, 11.46, 14.6], [7.74, 4.6, 13.82], [10.43, 6.27, 0.63], [3.84, 2.69, 9.04], [12.51, 6.1, 2.89], [9.34, 14.35, 0.66], [3.75, 7.86, 2.34], [2.11, 8.45, 7.99], [13.24, 13.6, 7.25], [8.06, 5.56, 10.52], [7.28, 7.22, 1.56], [4.73, 7.84, 5.28], [1.13, 7.46, 10.76], [14.01, 2.32, 3.69], [5.98, 11.81, 10.29]], "Se": [[10.04, 6.88, 10.29], [13.28, 4.56, 6.69], [3.83, 14.54, 6.16], [11.89, 2.0, 4.64], [1.42, 2.71, 4.9], [8.55, 14.54, 4.69], [7.28, 4.83, 1.51], [4.24, 9.65, 3.85], [10.21, 1.03, 7.91], [10.06, 6.32, 6.25], [9.47, 0.18, 11.79], [3.21, 12.51, 2.36], [5.29, 7.91, 0.52], [14.56, 9.81, 13.54], [12.86, 4.94, 10.88], [1.5, 6.26, 8.74], [3.75, 6.08, 3.95], [14.53, 4.25, 14.2], [7.92, 8.32, 3.55], [11.29, 12.93, 6.11], [13.93, 0.79, 1.92], [1.59, 2.95, 0.45], [8.61, 3.25, 10.56], [13.35, 7.66, 4.5], [3.16, 1.22, 12.8], [6.81, 9.67, 10.86], [10.33, 5.2, 2.78], [9.02, 8.15, 0.26], [2.91, 0.24, 2.36], [0.37, 13.88, 5.71], [10.24, 1.93, 1.03], [7.01, 7.12, 5.33], [1.73, 9.63, 10.0], [7.86, 12.68, 9.13], [7.02, 3.29, 6.96], [12.64, 7.1, 0.76], [4.2, 4.37, 10.71], [1.1, 9.46, 6.11], [5.66, 13.05, 12.28], [10.1, 4.76, 13.46], [1.6, 7.64, 1.46], [7.02, 6.3, 8.52], [3.41, 10.41, 14.08], [4.44, 8.42, 7.54], [6.64, 12.26, 2.05], [6.72, 6.21, 12.41], [12.81, 0.91, 8.44], [2.63, 6.84, 12.5], [9.01, 9.66, 7.59], [2.52, 13.08, 10.2], [1.09, 11.54, 2.35], [6.88, 2.46, 13.19], [5.44, 1.02, 9.6], [14.43, 4.64, 2.94], [1.53, 1.99, 8.74], [4.11, 12.08, 8.79], [13.9, 11.79, 8.68], [1.06, 13.63, 13.85], [12.77, 8.23, 8.29], [10.62, 13.32, 2.53]], "Te": [[9.91, 12.73, 13.17], [0.06, 3.43, 11.75], [13.13, 14.14, 11.17], [6.73, 14.61, 1.21], [4.48, 3.74, 6.77], [13.08, 13.16, 13.8], [7.32, 12.36, 4.61], [10.89, 10.66, 11.14], [3.78, 4.24, 0.33], [11.65, 1.59, 11.98], [10.04, 3.47, 8.38], [13.41, 7.28, 11.76], [12.3, 10.88, 4.99], [7.37, 0.74, 6.85], [4.72, 0.86, 3.99]]}}, "density": {"method": "The volume that VASP's r²SCAN+rVV10 gave after the learned potential's quench.", "known_error": "It was about 4% under the measured density in 32 chalcogenide glasses and films.", "g_per_cm3": 4.47}, "thermal_conductivity": {"method": "Calculated by the harmonic theory of Allen and Feldman, in r²SCAN+rVV10 without spin, by our plane-wave PAW DFT code. That relaxed the cell's atoms again at its volume, to 0.003 eV/Å, and found its force constants by perturbation theory, at 300 eV and Γ. They were interpolated to 4×4×4 wavevectors, with the long-ranged forces of the Born charges. A mode's diffusivity sums its couplings to the others by the heat flux, and we gave that sum's delta function a Gaussian's standard deviation of 0.36 meV, which is four spacings of the lower half of the modes. The modes have Bose–Einstein statistics, and the structure is frozen at every temperature. Anharmonicity, the long free paths of sound waves, any electrons' heat and a film's interfaces are left out.", "known_error": "It usually reads low, and it failed its check on changes. For about 35 chalcogenide glasses and films at room temperature, it gave a median of about 0.75 of the measured value, and 0.6 to 1.15 for eight in ten. Most bulk selenides read about 0.7, as did Ge₂Sb₂Te₅, the best-measured film, while one laboratory's films and two Te-rich glasses mostly read high. It followed the changes among bulk Ge–Ga–Se glasses, but among like tellurides it did worse than assuming none. Other temperatures are unchecked, and many such glasses soften or crystallise below 600 K.", "at_300_k_w_per_m_k": 0.14, "along_x_y_and_z_at_300_k_w_per_m_k": [0.15, 0.118, 0.153], "by_temperature_w_per_m_k": {"100 K": 0.127, "150 K": 0.134, "200 K": 0.138, "250 K": 0.139, "300 K": 0.14, "400 K": 0.142, "500 K": 0.142, "600 K": 0.142}}, "dielectric_response": {"method": "Perturbation theory in r²SCAN+rVV10 by our DFT code, on one shifted k-point, with the ions' part from the harmonic modes at Γ. One soft mode can dominate that part in a cell.", "known_error": "These weren't checked against measurements, and defect levels in a quenched cell's gap can inflate them. In 99 chalcogenide cells the electronic constant was a median 6% above that of a method in VASP, and the static one 9%. In this cell, the program warned that the k-points may be too few for this response.", "electronic_dielectric_constant": 7.82, "static_dielectric_constant": 14.2, "mean_born_charges_e": {"Ge": 2.44, "Se": -1.03, "Te": 0.06}}, "run_times": ["r²SCAN+rVV10 relaxation, perturbation theory with a field and Allen–Feldman sums in our DFT code (100 atoms): 1,115 s on 16 vCPUs (AMD EPYC)."]}